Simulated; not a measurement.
{"formula": "TiS2", "space_group": "P6_3/mmc", "property": "band gap under pressure", "method": {"name": "r²SCAN+rVV10, from cells of slightly less and more volume with the shape and atoms relaxed, at 0 K", "program": "dft", "known_error": "In our tests of r²SCAN on nine mostly stiff crystals without moments, the gap's dE/d ln V was on average 1.0 eV from the measured one and its dE/dP 7 meV per GPa, though a soft crystal's error per GPa can be many times that."}, "notes": ["Its molecules, chains or layers are only weakly bound to one another, so the modulus, and any slope per GPa, is rough."], "caution": "Some of these results are doubtful; see the notes after them.", "structure": {"cell": {"a": 3.411, "c": 12.595}, "sites": [["Ti", "2a", 0, 0, 0], ["S", "4f", "1/3", "2/3", 0.1115]], "relaxed_in": "r²SCAN+rVV10", "starting_structure": "a calculated one from the Alexandria database"}, "values": {"gap_slope_with_pressure_meV_per_GPa": -92.9, "gap_slope_with_log_volume_eV": 2.27, "least_direct_gap_slope_with_log_volume_eV": 0.38, "hydrostatic_bulk_modulus_GPa": 24.4}, "measured": ["Measured on TiS2 (P-3m1): bulk modulus 45.9 GPa (by x-ray diffraction under pressure).", "Measured on TiS2 (P-3m1): bulk modulus 45.9 GPa."], "ground_state": {"method": "r²SCAN+rVV10", "program": "dft", "energy_above_hull_meV_per_atom": 27, "band_gap_eV": 0.11, "magnetic_order": "none"}, "notes_on_the_results": {"notes": ["With 1% less and more volume (steps of 0.01 in ln V), and the shape and atoms relaxed, the pressure changes by +0.26 and −0.23 GPa, which is a bulk modulus of 24.4 GPa. Each 1% of volume changes a by 0.11% and c by 0.78%.", "The r²SCAN+rVV10 gap changes by −22 meV when squeezed and by +24 meV when stretched, so dE/d ln V is 2.27 eV and dE/dP is −92.9 meV per GPa.", "The least direct gap changes by −2 meV when squeezed and by +5 meV when stretched, so its dE/d ln V is 0.38 eV and its dE/dP is −15.4 meV per GPa. The two sides differ, so that slope is rough.", "In this method a strain lowers the structure's energy, so it is mechanically unstable, and these results are for it with its symmetry kept.", "A slope of under 1 eV in the volume is within the method's error, so even its sign is unsure.", "The remaining notes are on the crystal's structure and ground state.", "The crystal lies 27 meV per atom above another structure of this formula, one from the Materials Project in space group P-3m1.", "In r²SCAN+rVV10, a gap as narrow as this crystal's is often half the real one, or less."]}, "run_times": {"this_property": ["r²SCAN+rVV10 relaxation in a fixed cell, 5 runs (6 atoms, 363 k-points): from 7 s (1 step) to 13 s (3 steps) on 4 vCPUs (AMD EPYC), summing to 47 s.", "r²SCAN+rVV10 single point with band energies (6 atoms, 363 k-points, bands at 181 k-points): 8 s on 16 vCPUs (AMD EPYC).", "r²SCAN+rVV10 single point with band energies (6 atoms, 243 k-points, bands at 109 k-points): 10 s on 4 vCPUs (AMD EPYC).", "Together these used 5.9 vCPU-minutes."]}}